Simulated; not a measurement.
{"title": "Later ligand exchange, on hydroxylated monoclinic ZrO₂(-111), with 4.5 bridging OH per nm²: first Zr(OMe)₄ monomer binds at O–H and loses OMe as MeOH; and in this step the grafted group loses OMe as MeOH to another O–H", "sort": "later ligand exchange", "process": "Steps of this sort occur in a precursor's half-cycle of atomic layer deposition. These molecules and this surface are one of many combinations that were calculated for comparison, and need not be a working process.", "equation": "O–H* + O–Zr(OMe)₃* → (O)₂Zr(OMe)₂* + MeOH", "notation": "A star marks what is bound to the surface. The atoms before a grafted atom count the surface's hydrogens that its ligands have taken, and it may be bonded to more. OMe is methoxo.", "surface": "hydroxylated monoclinic ZrO₂(-111), with 4.5 bridging OH per nm², carrying the product of O–H* + Zr(OMe)₄ → O–Zr(OMe)₃* + MeOH. Its Zr atom is bonded to two O of the face's own", "molecules": ["Zr(OMe)₄, tetramethoxozirconium", "MeOH, methanol"], "series": [{"series": "on several surfaces: first Zr(OMe)₄ monomer binds at X–H and loses OMe as MeOH; and in this step the grafted group loses OMe as MeOH to another X–H", "what_changes": "the surface", "here": "hydroxylated monoclinic ZrO₂(-111), with 4.5 bridging OH per nm²"}, {"series": "on hydroxylated monoclinic ZrO₂(-111), with 4.5 bridging OH per nm²: first ZrL₄ binds at O–H and loses L as HL; and in this step the grafted group loses L as HL to another O–H", "what_changes": "the ligand L", "here": "OMe"}, {"series": "on hydroxylated monoclinic ZrO₂(-111), with 4.5 bridging OH per nm²: Zr(OMe)₄ monomer loses one OMe after another, the first as it arrives from the gas", "what_changes": "the number of ligands already lost", "here": 1}], "method": {"slab": "The slab was cut from the bulk crystal, with 3 trilayers, of which the lowest is held. Water was split on it, at places that were sought with the learned potential PET-MAD and ranked in r²SCAN+rVV10. Its back has the same ending, which is held too. The cell has r²SCAN+rVV10's own lattice constants. Every OH bridges two Zr, whereas half of those on the like face of HfO₂ are terminal, so the two differ in their sites as well as their cation. For this record DFT relaxed all but the 45 held atoms of the slab's 141 (Zr₃₇C₃H₂₀O₈₁), in a periodic cell of 11.97 by 12.18 Å at 114° (1.33 nm²) that is 27.5 Å high. Any DFT that went into making the slab beforehand, as for its lattice constants, was done in our DFT code, another plane-wave PAW code.", "dft": "Plane-wave PAW DFT in VASP 6.6.1, with a cutoff of 500 eV, the Γ point alone, Gaussian smearing of 0.01 eV and a dipole correction. Each gas is one molecule in a box, at the same cutoff. The PAW datasets are VASP's C_GW_new, H_GW, O_GW_new and Zr_sv_GW, whose projectors are applied in real space on slabs. Structures were converged on r²SCAN+rVV10's own forces, to 0.03 eV/Å unless a doubt says otherwise, by our optimiser, in which a learned potential only chooses the next point. Each energy is then a single point from a fresh start, with its total moment held at a whole number. Where a closed shell on a slab had orbitals that polarise easily, or a narrow gap, a start with opposed moments was tried too, and a triplet if that won, if the gap was narrow or, in r²SCAN+rVV10, if one atom had filled and empty levels close together. A molecule with a small gap was tried at other total moments. Other methods began from r²SCAN+rVV10's moments, and on a slab kept an open shell's total. The lowest state is given, and that search can miss a lower one. The values in HSE06-D3(BJ), rev-vdW-DF2 and RPBE are such single points on r²SCAN+rVV10's structures, and not those methods' own minima or saddles. RPBE has no dispersion term, so can put a state that dispersion binds, as it does a large adsorbed molecule, far too high. Short launches in RPBE start each run, seed its spins, and print the charges of r²SCAN+rVV10's orbitals, which they then hold still. Their energies and forces, of which VASP can warn, aren't used.", "search": "Paths were searched with the potential PET-MAD (PET-MAD-S 1.6, learned from r²SCAN without spin), with D3(BJ) added. From 24 choices of reacting atoms it relaxed 278 poses with the bonds half made, tried to climb from 39 of them to saddles, and drove the bonds from 20 other starts, and found 38 paths, repeats included. The choices were of these sorts: at an OH bonded to two Zr, with that group's own hydrogen; at an O atom bonded to three Zr, with the proton of a neighbour, an OH bonded to two Zr; with the proton of an OH bonded to two Zr, the Zr keeping the bonds that it has. A second learned potential made 185 further searches for saddles. The path that is given began as the second potential's proposal. 4 of the lowest paths were then tried in DFT. The record gives one that runs downhill from the gas if there is one, and otherwise the lowest, preferring those without side reactions. Each saddle has a negative curvature in DFT, and was followed down on both sides. A lower path, or another reaction altogether, may exist.", "zero_point_terms": "They are harmonic, from the vibrations of 17 atoms at and around the reacting bonds, with all the others held. Each is for r²SCAN+rVV10's own states, and needn't suit a method whose value is between others. DFT's are from central differences of 0.03 Å, which soften the turning of an X–H, so that a free H₂'s or HF's reads up to about 200i cm⁻¹. "}, "known_errors": ["This sort of step missed our check against measurements. Against 4 measured apparent activation energies, of silanes with silica's OH and of water with Al–CH₃, with zero-point terms added, r²SCAN+rVV10 was off by 0.27 eV on average (31% of their mean size), and too low in 2. On the same structures the error was 0.26 eV (30%) in HSE06-D3(BJ), 0.28 eV (33%) in rev-vdW-DF2, 0.48 eV (56%) in RPBE. Of 5 differences over 0.3 eV between those cases, r²SCAN+rVV10 had the right sign in 3, and was off by 0.45 eV (55%) on average. One reference was measured in supercritical CO₂, and one is our slope through two measured rates. No barrier of a metal precursor, or on a nitride, was checked. As a rough test of energies, one molecule's ligand exchanges in r²SCAN+rVV10 released this share of a whole cycle's measured heat, which includes the film's condensation: 72% for Al₂O₃. These checks, and any counts of repeated searches, are from calculations in our DFT code, another code. On our DFT code's structures for 81 cases, VASP's barriers and energies differed from that code's by a mean 0.016 eV in r²SCAN+rVV10 (1.4% of their mean size), by 0.009 eV or less in HSE06-D3(BJ) and RPBE (under 1%), and by 0.031 eV in rev-vdW-DF2 (3%). In the 38 quickest of 64 cases that were repeated whole, r²SCAN+rVV10's values differed by a median 0.013 eV (1%). But three of those searches ended with another path or site, and had values up to fourfold, or 1.5 eV, apart.", "In 97 random steps of this kind, searched with one potential, a second search with twice the tries found a path more than 0.1 eV lower, or one with no barrier, in 16, where barriers averaged 0.9 eV. Three slower ones hadn't ended, and neither search can find a mechanism that wasn't among its routes.", "In our DFT code, a finer k-mesh moved barriers and reaction energies by under 0.01 eV on average (under 1%), and by 0.17 eV at most.", "Energies are electronic ones, extrapolated to no smearing, with no zero-point, thermal or entropy terms and no spin–orbit coupling. They hold for this slab and coverage, and the slab's size wasn't varied for this case."], "doubts": ["Some of these results are doubtful; see the notes after them."], "reacting_bonds": {"site_and_mechanism": "at an O atom bonded to three Zr, with the proton of a neighbour, an OH bonded to two Zr", "bonds_to_form": ["H121–O133", "Zr126–O113"], "bonds_to_break": ["O115–H121"], "bonds_free_to_break_or_stay": ["Zr100–O133", "Zr126–O133"]}, "outcome": "One saddle was found on the path. The path's largest rise is from the surface before the step to the products apart.", "values": [{"quantity": "barrier", "definition": "The energy of the saddle less that of the surface before the step. The path itself starts 1.26 eV above the latter, and no barrier between those two was calculated.", "eV": {"r²SCAN+rVV10": 1.27, "HSE06-D3(BJ)": 1.28, "rev-vdW-DF2": 1.19, "RPBE": 1.02}, "agreement": "The slab's 3 methods with dispersion span 0.09 eV, or 7% of r²SCAN+rVV10's value.", "zero_point_term_to_add_eV": {"r²SCAN+rVV10": -0.11}}, {"quantity": "reverse barrier", "definition": "The energy of the saddle less that of the path's end.", "eV": {"r²SCAN+rVV10": 0.19, "HSE06-D3(BJ)": 0.2, "rev-vdW-DF2": 0.19, "RPBE": 0.29}, "agreement": "The slab's 3 methods with dispersion span 0.01 eV, or 5% of r²SCAN+rVV10's value.", "zero_point_term_to_add_eV": {"r²SCAN+rVV10": -0.11}}, {"quantity": "largest rise", "definition": "Each method's own largest rise from one state to a later one, between the reactants and the products, among the states that it calculated. In r²SCAN+rVV10 it's from the surface before the step to the products apart.", "eV": {"r²SCAN+rVV10": 2.15, "HSE06-D3(BJ)": 2.05, "rev-vdW-DF2": 1.95, "RPBE": 1.02}, "agreement": "The slab's 3 methods with dispersion span 0.20 eV, or 9% of r²SCAN+rVV10's value.", "zero_point_term_to_add_eV": {"r²SCAN+rVV10": -0.05}}, {"quantity": "reaction energy", "definition": "The energy of the products apart less that of the surface before the step. It's negative where the step releases energy. The surface after was relaxed from this path's end, and may not be in its lowest form.", "eV": {"r²SCAN+rVV10": 2.15, "HSE06-D3(BJ)": 2.05, "rev-vdW-DF2": 1.95, "RPBE": 0.96}, "agreement": "The slab's 3 methods with dispersion agree on the sign, and span 0.20 eV, or 9% of r²SCAN+rVV10's value. RPBE, without dispersion, has the same sign as r²SCAN+rVV10.", "zero_point_term_to_add_eV": {"r²SCAN+rVV10": -0.05}}, {"quantity": "reaction energy to the lowest product found", "definition": "The same equation's energy, to the lowest product of a separate search over sites and conformers, which a learned potential proposed and DFT relaxed. No path to that product was calculated. This case's series take this value. Its route or site, before it relaxed: at an OH bonded to two Zr, with that group's own hydrogen. In it Zr103 is bonded to O117, O82, O111, O114, O86 and O107; O117 is bonded to Zr103 and Zr126; Zr126 is bonded to O138, O119, O117, O133 and O107.", "eV": {"r²SCAN+rVV10": 2.08, "HSE06-D3(BJ)": 1.95, "rev-vdW-DF2": 1.86, "RPBE": 0.93}, "agreement": "The slab's 3 methods with dispersion agree on the sign, and span 0.22 eV, or 11% of r²SCAN+rVV10's value. RPBE, without dispersion, has the same sign as r²SCAN+rVV10."}, {"quantity": "reaction energy before anything leaves", "definition": "The energy of the path's end less that of the surface before the step.", "eV": {"r²SCAN+rVV10": 1.08, "HSE06-D3(BJ)": 1.08, "rev-vdW-DF2": 1.0, "RPBE": 0.73}, "agreement": "The slab's 3 methods with dispersion agree on the sign, and span 0.08 eV, or 7% of r²SCAN+rVV10's value. RPBE, without dispersion, has the same sign as r²SCAN+rVV10.", "zero_point_term_to_add_eV": {"r²SCAN+rVV10": 0.0}}, {"quantity": "desorption energy of what leaves", "definition": "The energy of the products apart less that of the path's end. It includes the surface's relaxation afterwards, and no barrier to it was searched for.", "eV": {"r²SCAN+rVV10": 1.07, "HSE06-D3(BJ)": 0.98, "rev-vdW-DF2": 0.94, "RPBE": 0.23}, "agreement": "The slab's 3 methods with dispersion agree on the sign, and span 0.13 eV, or 12% of r²SCAN+rVV10's value. RPBE, without dispersion, has the same sign as r²SCAN+rVV10.", "zero_point_term_to_add_eV": {"r²SCAN+rVV10": -0.05}}], "rate_constants": {"about": "log₁₀ of rates in s⁻¹ over one saddle at one site, by harmonic transition-state theory. Each takes its method's energies, and r²SCAN+rVV10's quantum vibrations of the atoms that the zero-point terms cover, with those under 50 cm⁻¹ raised to that. The spread is that of the methods with dispersion. It isn't the whole error, since tunnelling, other paths, anharmonic motion and the other atoms' entropy are left out. None is given where a barrier is too low for the theory, or from a molecule that the method binds by under 3kT. They haven't been checked against measurements, and aren't rates of growth or etching.", "tables": [{"of": "From the surface before the step over the saddle. The products lie above this saddle, so the whole step can be far slower.", "rates": [{"celsius": 100, "log10_per_second": {"r²SCAN+rVV10": -2.9, "HSE06-D3(BJ)": -3.1, "rev-vdW-DF2": -1.9, "RPBE": 0.5}, "spread_in_decades": 1.2}, {"celsius": 200, "log10_per_second": {"r²SCAN+rVV10": 0.5, "HSE06-D3(BJ)": 0.3, "rev-vdW-DF2": 1.2, "RPBE": 3.1}, "spread_in_decades": 0.9}, {"celsius": 300, "log10_per_second": {"r²SCAN+rVV10": 2.6, "HSE06-D3(BJ)": 2.5, "rev-vdW-DF2": 3.3, "RPBE": 4.8}, "spread_in_decades": 0.8}, {"celsius": 400, "log10_per_second": {"r²SCAN+rVV10": 4.2, "HSE06-D3(BJ)": 4.1, "rev-vdW-DF2": 4.7, "RPBE": 6.0}, "spread_in_decades": 0.6}]}, {"of": "Backwards from the path's end over the saddle. The molecule can desorb instead, so this doesn't rank gases by how readily they react.", "rates": [{"celsius": 100, "log10_per_second": {"r²SCAN+rVV10": 11.2, "HSE06-D3(BJ)": 11.0, "rev-vdW-DF2": 11.1, "RPBE": 9.9}, "spread_in_decades": 0.2}, {"celsius": 200, "log10_per_second": {"r²SCAN+rVV10": 11.4, "HSE06-D3(BJ)": 11.3, "rev-vdW-DF2": 11.4, "RPBE": 10.4}, "spread_in_decades": 0.1}, {"celsius": 300, "log10_per_second": {"r²SCAN+rVV10": 11.6, "HSE06-D3(BJ)": 11.5, "rev-vdW-DF2": 11.5, "RPBE": 10.7}, "spread_in_decades": 0.1}, {"celsius": 400, "log10_per_second": {"r²SCAN+rVV10": 11.7, "HSE06-D3(BJ)": 11.6, "rev-vdW-DF2": 11.7, "RPBE": null}, "spread_in_decades": 0.1}]}]}, "notes": ["HSE06-D3(BJ)'s exact exchange is on VASP's coarser grid (PRECFOCK = Fast). "], "states": {"about": "All of these are r²SCAN+rVV10's, unless a key names another method. An atom's number is its place in the cell, and a bonded neighbour is any atom within about 1.3 times the sum of the covalent radii, which at a saddle can be a mere contact. Energies count from the surface before the step, with any arriving gas far away. An imaginary wavenumber is from DFT's curvature along a direction that the optimiser's model gave, so its size is roughly a lower limit. Stiff vibrations are the harmonic ones above 1300 cm⁻¹, of the atoms around the reacting bonds alone. A slab's gap and edges are those of the whole thin slab at its k-points, surface states and underside included, so they aren't the material's own. Where a molecule has no bound empty level, its LUMO is a state of its box. The dipole is the whole cell's, and is positive where its positive end is on top. Bader's charges are from VASP's smooth valence density, in basins that critic2 found, and in tests lay up to 0.23 e from those of our DFT code (about 6% of Si's, and 10% of H's). ", "in_order": [{"state": "the surface before the step", "is": "a minimum", "energy_eV": 0.0, "lengths_Å": {"H121–O133": 3.84, "Zr126–O113": 4.12, "O115–H121": 0.98, "Zr100–O133": 2.27, "Zr126–O133": 2.08}, "stiff_vibrations_per_cm": [1451, 1472, 1490, 2985, 3057, 3081, 3574], "bonded_neighbours_Å": {"Zr100": "O79 2.06, O94 2.08, O113 2.09, O109 2.17, O107 2.22, O133 2.27, O89 2.29", "O113": "Zr92 2.09, Zr100 2.09, Zr104 2.14", "O115": "H121 0.98, Zr105 2.21, Zr92 2.23", "H121": "O115 0.98", "Zr126": "O119 1.93, O138 1.95, O133 2.08, O128 2.09, O107 2.14", "O133": "C132 1.42, Zr126 2.08, Zr100 2.27"}, "bader_charges_e": {"Zr100": 2.68, "O113": -1.3, "O115": -1.35, "H121": 0.64, "Zr126": 2.59, "O133": -1.27}, "gap_eV": {"r²SCAN+rVV10": 4.44, "HSE06-D3(BJ)": 5.54}, "band_edges_from_the_vacuum_eV": {"r²SCAN+rVV10": {"highest_filled": -6.11, "lowest_empty": -1.67}, "HSE06-D3(BJ)": {"highest_filled": -6.83, "lowest_empty": -1.29}}, "dipole_e_Å": 0.31}, {"state": "the path's start", "is": "a minimum", "energy_eV": 1.26, "lengths_Å": {"H121–O133": 1.49, "Zr126–O113": 2.02, "O115–H121": 1.05, "Zr100–O133": 4.06, "Zr126–O133": 2.13}, "other_bonds_since_the_reactants": "Zr92–O120 and Zr100–O120 formed, and Zr92–O113, Zr99–O120 and Zr104–O113 parted"}, {"state": "the saddle", "is": "a saddle", "energy_eV": 1.27, "lengths_Å": {"H121–O133": 1.34, "Zr126–O113": 2.02, "O115–H121": 1.11, "Zr100–O133": 4.05, "Zr126–O133": 2.17}, "angles_deg": {"O115–H121–O133": 173, "Zr100–O133–H121": 84, "Zr126–O133–H121": 124, "O133–Zr126–O113": 82}, "stiff_vibrations_per_cm": [1330, 1348, 1476, 1490, 1494, 2954, 3013, 3026], "bonded_neighbours_Å": {"Zr100": "O113 2.00, O94 2.03, O107 2.11, O79 2.17, O109 2.21, O89 2.31, O120 2.57", "O113": "Zr100 2.00, Zr126 2.02", "O115": "H121 1.11, Zr105 2.12, Zr92 2.12", "H121": "O115 1.11", "Zr126": "O138 1.95, O119 2.00, O113 2.02, O133 2.17, O128 2.25, O107 2.36", "O133": "C132 1.41, Zr126 2.17"}, "bader_charges_e": {"Zr100": 2.65, "O113": -1.27, "O115": -1.33, "H121": 0.66, "Zr126": 2.62, "O133": -1.23}, "gap_eV": {"r²SCAN+rVV10": 3.61, "HSE06-D3(BJ)": 4.75}, "dipole_e_Å": -0.2, "other_bonds_since_the_reactants": "Zr92–O120 and Zr100–O120 formed, and Zr92–O113, Zr99–O120 and Zr104–O113 parted"}, {"state": "the path's end", "is": "a minimum", "energy_eV": 1.08, "lengths_Å": {"H121–O133": 1.0, "Zr126–O113": 2.0, "O115–H121": 1.69, "Zr100–O133": 4.26, "Zr126–O133": 2.34}, "stiff_vibrations_per_cm": [1447, 1463, 1472, 1505, 2997, 3043, 3082, 3102], "bonded_neighbours_Å": {"Zr100": "O94 2.02, O113 2.03, O107 2.13, O79 2.15, O109 2.20, O89 2.28, O120 2.60", "O113": "Zr126 2.00, Zr100 2.03", "O115": "Zr92 2.02, Zr105 2.05", "H121": "O133 1.00", "Zr126": "O138 1.96, O119 1.97, O113 2.00, O128 2.20, O107 2.29, O133 2.34", "O133": "H121 1.00, C132 1.43, Zr126 2.34"}, "bader_charges_e": {"Zr100": 2.66, "O113": -1.28, "O115": -1.27, "H121": 0.69, "Zr126": 2.62, "O133": -1.26}, "gap_eV": {"r²SCAN+rVV10": 4.13, "HSE06-D3(BJ)": 5.25}, "dipole_e_Å": 0.01, "other_bonds_since_the_reactants": "Zr92–O120 and Zr100–O120 formed, and Zr92–O113, Zr99–O120 and Zr104–O113 parted"}, {"state": "the surface after the step", "is": "a minimum", "lengths_Å": {"Zr126–O113": 1.99}, "bonded_neighbours_Å": {"Zr100": "O94 2.03, O113 2.04, O79 2.14, O107 2.16, O109 2.18, O89 2.27, O120 2.58", "O113": "Zr126 1.99, Zr100 2.04", "O115": "Zr92 1.96, Zr105 2.01", "Zr126": "O119 1.94, O138 1.95, O113 1.99, O128 2.14, O107 2.21"}, "bader_charges_e": {"Zr100": 2.66, "O113": -1.29, "O115": -1.2, "Zr126": 2.58}, "gap_eV": {"r²SCAN+rVV10": 4.22, "HSE06-D3(BJ)": 5.34}, "band_edges_from_the_vacuum_eV": {"r²SCAN+rVV10": {"highest_filled": -6.44, "lowest_empty": -2.22}, "HSE06-D3(BJ)": {"highest_filled": -7.19, "lowest_empty": -1.85}}, "dipole_e_Å": -0.07, "other_bonds_since_the_reactants": "Zr92–O120 and Zr100–O120 formed, and Zr92–O113, Zr99–O120 and Zr104–O113 parted"}, {"state": "the leaving gas", "is": "a molecule of CH₄O", "lengths_Å": {"H121–O133": 0.96}, "stiff_vibrations_per_cm": [1366, 1463, 1486, 1499, 2983, 3038, 3110, 3799], "bonded_neighbours_Å": {"H121": "O133 0.96", "O133": "H121 0.96, C132 1.42"}, "bader_charges_e": {"H121": 0.6, "O133": -1.17}, "homo_lumo_gap_eV": {"r²SCAN+rVV10": 6.36, "HSE06-D3(BJ)": 7.05}}]}, "structures": {"about": "Positions in Å of the reacting groups and the atoms that hold them, with the vacuum along +z. The slab is periodic in its plane, so two bonded atoms may be printed a cell apart. The minima and saddles are r²SCAN+rVV10's.", "the path's start": "O79 5.17 10.25 12.48; O89 3.16 11.12 13.81; Zr92 2.06 9.25 14.10; O94 7.24 11.30 14.25; Zr100 5.30 10.78 14.58; Zr105 -0.71 10.98 14.82; O107 4.79 12.79 14.93; O109 6.43 8.87 14.74; O113 5.12 10.79 16.57; O115 1.03 10.17 15.73; O119 2.62 13.40 16.30; O120 3.79 8.88 15.43; H121 1.61 10.61 16.49; Zr126 4.13 12.44 17.20; O128 5.30 14.37 16.91; C132 2.70 10.00 18.46; O133 2.54 11.07 17.55; H134 2.06 9.15 18.16; H135 2.40 10.30 19.47; H136 3.74 9.64 18.50; O138 4.48 12.67 19.11", "the saddle": "O79 5.17 10.25 12.48; O89 3.16 11.13 13.81; Zr92 2.05 9.25 14.11; O94 7.24 11.30 14.25; Zr100 5.30 10.77 14.58; Zr105 -0.70 10.98 14.83; O107 4.79 12.79 14.94; O109 6.43 8.87 14.74; O113 5.10 10.79 16.57; O115 1.04 10.18 15.73; O119 2.61 13.40 16.30; O120 3.79 8.88 15.43; H121 1.67 10.63 16.53; Zr126 4.13 12.45 17.18; O128 5.30 14.36 16.92; C132 2.65 9.96 18.41; O133 2.51 11.03 17.49; H134 2.02 9.12 18.10; H135 2.34 10.27 19.42; H136 3.69 9.62 18.47; O138 4.40 12.65 19.10", "the path's end": "O79 5.17 10.25 12.48; O89 3.17 11.14 13.82; Zr92 2.00 9.30 14.18; O94 7.23 11.31 14.23; Zr100 5.30 10.77 14.56; Zr105 -0.69 10.97 14.84; O107 4.82 12.81 14.97; O109 6.42 8.89 14.73; O113 5.01 10.77 16.56; O115 1.00 10.18 15.70; O119 2.60 13.26 16.34; O120 3.78 8.85 15.44; H121 1.90 10.81 16.99; Zr126 4.23 12.52 17.17; O128 5.26 14.44 16.91; C132 2.71 9.91 18.57; O133 2.50 11.06 17.75; H134 2.01 9.12 18.29; H135 2.55 10.19 19.61; H136 3.74 9.55 18.46; O138 4.50 12.66 19.10"}, "notes_on_the_results": {"doubts": ["The path's start lies 1.26 eV above the surface before the step. No path up to it was converged, so a higher saddle may lie there.", "The step draws O119 and O113, which are to hold Zr126, from 4.0 to 3.2 Å apart. Its energies include any strain of that, and may be far lower at a closer pair."]}, "run_times": ["search for the lowest product with the learned potential PET-MAD and D3(BJ), 2 runs (141 to 147 atoms): 519 to 545 s each on 16 vCPUs (AMD EPYC, Intel Xeon).", "first guesses at the step's saddles with the learned potential PET-MAD and D3(BJ), 2 runs (141 to 147 atoms): 753 to 868 s each on 16 vCPUs (AMD EPYC).", "relaxations with a learned potential, and not DFT, 2 runs (135 to 141 atoms): 25 to 51 s each on one shared H100.", "checks of the proposed structures with the learned potential PET-MAD and D3(BJ), 3 runs (141 to 147 atoms): 77 to 207 s each on 8 vCPUs (AMD EPYC).", "r²SCAN+rVV10 relaxation in VASP, with the learned potential PET-MAD choosing the steps (126 atoms): 904 s on 16 vCPUs (Intel Xeon).", "r²SCAN+rVV10 single point in VASP, after a rough start in RPBE, 12 runs (126 to 141 atoms): 362 to 1,301 s each on 32 vCPUs (AMD EPYC, Intel Xeon).", "r²SCAN+rVV10 relaxation of a molecule in VASP, with the learned potential PET-MAD choosing the steps, 3 runs (6 to 21 atoms): 65 to 4,921 s each on 8 vCPUs (AMD EPYC, Intel Xeon).", "r²SCAN+rVV10 single point of a molecule in VASP, after a rough start in RPBE, 3 runs (6 to 21 atoms): 89 to 379 s each on 8 vCPUs (AMD EPYC, Intel Xeon).", "r²SCAN+rVV10 relaxation in VASP, with the learned potential PET-MAD choosing the steps, 8 runs (135 to 141 atoms): 501 to 1,344 s each on 32 vCPUs (AMD EPYC).", "relaxations with the learned potential PET-MAD and D3(BJ), 2 runs (135 to 141 atoms): 108 to 275 s each on 16 vCPUs (AMD EPYC).", "search for the step's paths with the learned potential PET-MAD and D3(BJ) (141 atoms): 5,308 s on 16 vCPUs (AMD EPYC).", "searches for saddles and their ends with a learned potential, and not DFT, 3 runs (141 atoms): 10 to 179 s each on one shared H100.", "turning groups about their bonds, with no energies: 4 s on 4 vCPUs (Intel Xeon).", "r²SCAN+rVV10 search for saddles and their ends in VASP, with the learned potential PET-MAD choosing the steps (141 atoms): 11,684 s on 32 vCPUs (AMD EPYC).", "rev-vdW-DF2 single point in VASP, after a rough start in RPBE, 5 runs (135 to 141 atoms): 410 to 622 s each on 16 vCPUs (AMD EPYC, Intel Xeon).", "RPBE single point in VASP, after a rough start in RPBE, 5 runs (135 to 141 atoms): 235 to 319 s each on 16 vCPUs (AMD EPYC, Intel Xeon).", "HSE06-D3(BJ) single point in VASP, after a rough start in RPBE, 5 runs (135 to 141 atoms): 1,105 to 1,372 s each on 32 vCPUs (AMD EPYC, Intel Xeon).", "rev-vdW-DF2 single point of a molecule in VASP, after a rough start in RPBE (6 atoms): 32 s on 8 vCPUs (AMD EPYC).", "RPBE single point of a molecule in VASP, after a rough start in RPBE (6 atoms): 18 s on 8 vCPUs (AMD EPYC).", "HSE06-D3(BJ) single point of a molecule in VASP, after a rough start in RPBE (6 atoms): 27 s on 8 vCPUs (AMD EPYC).", "r²SCAN+rVV10 force constants by finite differences in VASP, 4 runs (135 to 141 atoms): 7,387 to 15,181 s each on 32 vCPUs (AMD EPYC, Intel Xeon).", "r²SCAN+rVV10 force constants by finite differences in VASP (6 atoms): 693 s on 8 vCPUs (Intel Xeon)."]}